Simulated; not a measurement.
{"material": "amorphous Ti₅₇Cu₃₃B₁₀", "nominal_atomic_percent": {"B": 10.0, "Cu": 33.0, "Ti": 57.0}, "how_its_cells_were_made": "The learned potential PET-MAD-S 1.6 cooled 6 melts of about 100 atoms (starting temperature 2700 to 3100 K) at 74 to 85 K/ps, with its pressure corrected to DFT's, to 45% of their starting temperature, and then to 300 K in a few ps. VASP, in r²SCAN at one k-point, without spin, then relaxed each glass's atoms and volume at 0 K. So fast a quench leaves more disorder than a real glass has, and the composition may really crystallise or unmix.", "cell": "Number 1 of 6. One cell's values scatter about the glass's.", "atoms_in_the_cell": {"B": 10, "Cu": 32, "Ti": 56}, "structure": {"method": "A learned potential's quench, relaxed in r²SCAN by VASP.", "cubic_cell_side_angstrom": 11.161, "positions_angstrom": {"B": [[6.67, 10.13, 3.53], [4.72, 8.29, 6.6], [6.21, 5.61, 5.71], [4.37, 7.51, 8.16], [7.91, 10.55, 2.33], [7.59, 10.35, 7.88], [10.2, 7.54, 5.43], [0.12, 10.67, 0.46], [7.92, 10.64, 0.6], [9.11, 10.81, 8.52]], "Cu": [[5.03, 5.13, 4.0], [7.71, 6.6, 2.84], [10.74, 0.13, 4.56], [2.46, 10.81, 7.96], [3.08, 8.3, 4.99], [3.35, 4.11, 2.22], [1.84, 1.98, 8.08], [0.5, 2.07, 6.03], [9.71, 3.09, 0.2], [7.92, 2.88, 9.81], [3.57, 10.81, 0.87], [1.47, 9.13, 0.36], [2.75, 1.99, 1.09], [3.07, 1.74, 6.03], [8.16, 6.98, 0.43], [3.4, 5.64, 0.26], [11.1, 4.17, 4.88], [5.43, 3.75, 0.23], [8.64, 6.73, 8.81], [4.83, 1.42, 10.91], [3.56, 3.65, 7.55], [0.45, 2.73, 9.81], [7.71, 4.4, 1.47], [5.7, 3.06, 8.99], [5.64, 10.05, 10.95], [0.13, 9.19, 6.15], [9.99, 5.41, 1.12], [0.35, 1.65, 0.93], [1.02, 4.98, 3.02], [3.42, 9.66, 9.88], [8.02, 7.02, 5.31], [1.44, 5.19, 9.8]], "Ti": [[1.23, 6.9, 1.34], [8.15, 9.1, 9.93], [5.38, 3.41, 5.82], [9.81, 9.06, 1.26], [1.01, 4.02, 0.84], [4.62, 5.4, 9.04], [9.18, 2.74, 5.76], [9.57, 2.19, 8.2], [1.55, 10.84, 2.29], [4.32, 1.18, 8.37], [5.76, 0.3, 1.96], [6.44, 7.04, 7.47], [3.81, 6.07, 6.36], [2.5, 7.34, 9.7], [10.11, 6.57, 3.41], [3.81, 8.24, 1.06], [8.95, 0.04, 6.21], [9.7, 0.5, 10.53], [10.08, 4.77, 9.43], [9.0, 8.7, 7.19], [5.54, 0.85, 4.71], [0.62, 8.67, 3.61], [3.47, 1.36, 3.36], [2.48, 8.52, 7.29], [1.91, 10.89, 5.02], [7.72, 1.8, 1.09], [1.13, 6.46, 5.33], [1.1, 4.37, 7.37], [5.49, 9.64, 8.35], [7.16, 5.23, 10.18], [9.72, 3.28, 2.83], [0.01, 9.45, 9.43], [7.85, 1.24, 3.83], [7.07, 0.52, 9.69], [3.13, 6.58, 3.22], [4.22, 9.79, 3.36], [0.99, 2.2, 3.49], [5.54, 6.01, 1.54], [9.94, 0.39, 2.3], [0.11, 0.15, 7.6], [9.73, 5.49, 6.56], [5.67, 7.57, 4.44], [10.55, 7.2, 10.49], [1.73, 0.49, 10.29], [0.21, 7.05, 7.84], [4.2, 10.46, 6.14], [7.66, 4.44, 4.39], [5.64, 7.53, 10.22], [7.38, 4.32, 7.44], [6.7, 9.7, 5.81], [5.68, 2.98, 2.75], [6.75, 8.68, 1.69], [3.12, 3.25, 10.1], [2.73, 3.95, 4.81], [6.85, 1.36, 7.09], [8.85, 9.22, 4.05]]}}, "density": {"method": "The volume that VASP's r²SCAN gave after the learned potential's quench.", "known_error": "Against 31 measured amorphous metals it was 3% high on average, and its root-mean-square error in a change was 9%.", "g_per_cm3": 5.76}, "resistivity": {"method": "Calculated by the Kubo–Greenwood formula, in r²SCAN without spin, by our plane-wave PAW DFT code, at 500 eV on a shifted 3×3×3 mesh. The formula's delta function is broadened to a half-width of 0.1 eV at 1/e of its height. The conductivity is averaged over the axes. The structure is VASP's relaxed one, with no thermal motion, so the temperature enters only by the Fermi function. Spin–orbit coupling, localisation beyond the cell, and a real sample's impurities, voids and surfaces are left out.", "known_error": "It narrowly missed our bar on 93 measured amorphous metals with under 40% of Mn, Fe and Co. It was about 10% low on average, and the root-mean-square error of the logarithm was 26% (32% among films), against 53% for one constant. By a split made afterwards, the 71 that are based on transition metals give 21% against 28%, with 83% of clearly different pairs in the right order, where our bar is 85%. All ten that measure over 300 µΩ cm came out at 0.4 to 0.7 of that. Only one of the 93 held nitrogen, and none was a boride or phosphide of an early transition metal.", "at_300_k_microohm_cm": 200.0, "at_other_broadenings_microohm_cm": {"0.05 eV": 203.0, "0.2 eV": 194.0, "0.4 eV": 182.0}, "notes_on_the_results": {"cautions": ["The ten checked alloys that were calculated at over 200 µΩ cm came out at 0.5 to 1.4 of their measured values, and mostly too low."]}}, "density_of_states": {"method": "Our sums over the same levels, in r²SCAN without spin, by our plane-wave PAW DFT code, each broadened by exp(−x²/s²) with s = 0.15 eV, and counting both spins.", "known_error": "It wasn't checked against measurements. A measured Sommerfeld coefficient is larger than the bare one, by the electrons' coupling to vibrations and spins.", "at_the_fermi_level_per_ev_and_atom": 0.9}, "run_times": ["r²SCAN ground state and Kubo–Greenwood sums in our DFT code (98 atoms): 279 s on 16 vCPUs (AMD EPYC)."]}